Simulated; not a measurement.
{"formula": "Dy2S3", "space_group": "Pnma", "property": "relaxed structure and ground state", "method": {"name": "r²SCAN+D4", "program": "our DFT code", "in_general": "The crystal is relaxed with density functional theory in our DFT code, a plane-wave PAW code, using r²SCAN+D4, with spin. That is r²SCAN, a meta-GGA functional, with the D4 correction for dispersion forces. DFT starts from a learned potential's guess (PET-MAD or PET-OMat) where that lies near the starting structure, and from the starting structure too where the guess goes far. A few collinear magnetic orders are tried wherever a moment survives, and the relaxation keeps the starting symmetry unless such an order lowers it. All this is at 0 K, for perfectly ordered crystals, without zero-point energy, spin–orbit coupling or a Hubbard U. D4 adds an attraction between pairs of atoms, whose strength goes by their elements, their numbers of neighbours and their estimated charges, and a term for triples. For many elements the pairs' strength can change abruptly with the number of neighbours, which put steps of up to 40 meV per atom in the energies of their measured crystals as we scaled the cells. Such steps turned up with Be, Na, Mg, K, Ca, Cr, Mn, Fe, Co, Ni, Rb, Sr, Tc, Ru, Pd, In, Sn, Cs, Ba, Eu, Re, Os, Tl and Pb, though seldom with some of them. Smaller ones, of up to about 7 meV per atom, also turned up with some of the other elements, most often Mo and W.", "caveats": ["Holding 4f in the core leaves false steps in formation energy. Beyond La's own error against measurement, our sesquioxides in plain r²SCAN are bound too weakly by 0.4 eV for each Pr, 0.25 for Nd and 0.1 for Sm, and too strongly by up to 0.1 for Tb to Er and 0.2 for Tm.", "The steps are smaller in alloys. The energy above competing phases mostly cancels these steps. A frozen 4f shell overstates the lanthanides' contraction. In our r²SCAN tests against measured cells, insulators' volumes were typically 2% too large with Pr or Nd and 1 to 2% too small with Dy to Tm, against 0.5% too large with Y, La or Lu.", "Our PAW files hold the 4f electrons of Dy in the core, as those of a trivalent ion, so its 4f moments and levels are left out unless a method treats that shell by name."]}, "notes": ["Dy is calculated as trivalent, with its 4f electrons held in the core, so their moment and levels are left out. Its PAW file is pslibrary's, regenerated by Quantum ESPRESSO 7.5's atomic code with an added f projector that was set by agreement with VASP.", "Holding 4f in the core leaves false steps in formation energy. Beyond La's own error against measurement, our sesquioxides in plain r²SCAN are bound too weakly by 0.4 eV for each Pr, 0.25 for Nd and 0.1 for Sm, and too strongly by up to 0.1 for Tb to Er and 0.2 for Tm. Gd's and Lu's, with 4f in the valence, are 0.15 and 0.2 too weak on that scale. The steps are smaller in alloys. The energy above competing phases mostly cancels these steps. A frozen 4f shell overstates the lanthanides' contraction. In our r²SCAN tests against measured cells, insulators' volumes were typically 2% too large with Pr or Nd and 1 to 2% too small with Dy to Tm, against 0.5% too large with Y, La or Lu."], "structure": {"cell": {"a": 7.27, "b": 3.866, "c": 15.111}, "sites": [["Dy", "4c", 0.1399, 0.25, 0.2045], ["Dy", "4c", 0.2662, 0.25, 0.9573], ["S", "4c", 0.0097, 0.25, 0.3924], ["S", "4c", 0.1512, 0.25, 0.7816], ["S", "4c", 0.3766, 0.25, 0.5677]], "relaxed_in": "r²SCAN+D4", "starting_structure": "a measured one from the Crystallography Open Database", "before_relaxation": {"space_group": "Pnma", "cell": {"a": 7.284, "b": 3.881, "c": 15.143}, "sites": [["Dy", "4c", 0.1406, 0.25, 0.2043], ["Dy", "4c", 0.2669, 0.25, 0.9571], ["S", "4c", 0.0093, 0.25, 0.3921], ["S", "4c", 0.1499, 0.25, 0.7816], ["S", "4c", 0.3754, 0.25, 0.567]]}}, "values": {"volume_Å3_per_atom": 21.23, "density_g_per_cm3": 6.59, "formation_energy_eV_per_atom": -2.43, "band_gap_eV": 1.01, "least_direct_gap_eV": 1.04, "magnetic_order_without_4f_moments": "none"}, "measured": ["Measured at an unlisted temperature: a = 7.284 Å, b = 3.881 Å and c = 15.143 Å (Meetsma et al., Acta Crystallographica C, 1991; COD 2000171). The relaxed volume is 0.8% smaller. In the measured cell, the relaxed fractional coordinates put every atom within 0.02 Å of its measured place."], "notes_on_the_results": {"notes": ["Relaxed Dy₂S₃: space group Pnma, 20 atoms in the primitive cell, 21.23 Å³ per atom, 6.59 g/cm³", "Neighbours: Dy1 has 8 S at 2.72 to 3.06 Å. Dy2 has 7 S at 2.71 to 2.88 Å. S1 has 5 Dy at 2.71 to 3.06 Å. S2 has 5 Dy (2 at 2.72, 1 at 2.78 and 2 at 2.87 Å). S3 has 5 Dy (2 at 2.76, 2 at 2.83 and 1 at 2.86 Å). The shortest Dy–Dy distance is 3.85 Å.", "Formation energy: −2.430 eV per atom, from hcp Dy (space group P6_3/mmc, with weak ferromagnetic 5d moments in r²SCAN+D4) and orthorhombic S₈ (space group Fddd).", "Magnetism: no moments survive from a start with parallel spins. Dy's 4f moment is left out, since its 4f electrons are held in the core.", "Band gap (r²SCAN+D4): 1.01 eV, indirect, from a point near k = (0.4, 0, 0) to Γ. The least direct gap is 1.04 eV, at Γ. Here k is in the reciprocal axes of the conventional cell."]}, "run_times": {"this_calculation": ["The learned potential PET-OMat, first guess at the structure, which DFT may not use (20 atoms): 9 s on 4 vCPUs (Intel Xeon).", "Our DFT code, r²SCAN+D4 single point, 2 runs (20 atoms): 36 s (96 k-points) and 38 s (24 k-points, spin-polarised) on 4 vCPUs (Intel Xeon).", "Our DFT code, r²SCAN+D4 relaxation (20 atoms, 24 k-points, 5 steps): 10 s on 16 vCPUs (Intel Xeon).", "Our DFT code, r²SCAN+D4 single point with band energies, 2 runs (20 atoms, 24 k-points): 7 s (bands at 23 k-points) and 14 s (bands at 57 k-points) on 16 vCPUs.", "Our DFT code, r²SCAN+D4 single point with band energies (20 atoms, 24 k-points, bands at 7 k-points): 19 s on 4 vCPUs (Intel Xeon).", "Together these used 15 vCPU-minutes."]}}